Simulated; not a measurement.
{"formula": "Pb4FeSb6S14", "space_group": "P2_1/c", "property": "relaxed structure and ground state", "method": {"name": "PBE+D3", "program": "dft", "in_general": "The crystal is relaxed with density functional theory in a plane-wave PAW code, using PBE+D3, with spin. That is PBE, a GGA functional, with the D3(BJ) correction for dispersion forces. DFT starts from a learned potential's guess (PET-MAD or PET-OMat) where that lies near the starting structure, and from the starting structure too where the guess goes far. A few collinear magnetic orders are tried wherever a moment survives, and the relaxation keeps the starting symmetry unless such an order lowers it. All this is at 0 K, for perfectly ordered crystals, without zero-point energy, spin–orbit coupling or a Hubbard U.", "caveats": ["Spin–orbit coupling, which is left out, may narrow or close this gap. In our tests on 186 insulators with lead, pooled over methods from PBE and r²SCAN to hybrids and G₀W₀, it took 0.3 eV off the gap in the median, and up to 1.4."]}, "caution": "Some of these results are doubtful; see the notes after them.", "values": {"volume_Å3_per_atom": 23.37, "density_g_per_cm3": 5.87, "formation_energy_eV_per_atom": -0.411, "band_gap_eV": 0.29, "least_direct_gap_eV": 0.31, "magnetic_order": "antiferromagnetic", "net_spin_moment_μB_per_formula_unit": 0.0, "largest_atomic_spin_moment_μB": 2.97}, "structure": {"cell": {"a": 3.967, "b": 18.893, "c": 15.597, "beta": 92.14}, "sites": [["Pb", "4e", 0.0348, 0.1398, 0.1787], ["Pb", "4e", 0.0549, 0.2412, 0.4239], ["Fe", "2a", 0, 0, 0], ["Sb", "4e", 0.3859, 0.6569, 0.8693], ["Sb", "4e", 0.3893, 0.5479, 0.1018], ["Sb", "4e", 0.4264, 0.0654, 0.8161], ["S", "4e", 0.0084, 0.6025, 0.5786], ["S", "4e", 0.0254, 0.0032, 0.2857], ["S", "4e", 0.0538, 0.1008, 0.5057], ["S", "4e", 0.0919, 0.2017, 0.7267], ["S", "4e", 0.431, 0.7289, 0.4462], ["S", "4e", 0.4513, 0.6602, 0.1829], ["S", "4e", 0.48, 0.5424, 0.408]], "relaxed_in": "PBE+D3", "starting_structure": "a measured one from the Crystallography Open Database", "before_relaxation": {"space_group": "P2_1/c", "cell": {"a": 4.024, "b": 19.074, "c": 15.737, "beta": 91.89}, "sites": [["Pb", "4e", 0.0362, 0.1406, 0.1823], ["Pb", "4e", 0.0585, 0.2398, 0.4253], ["Fe", "2a", 0, 0, 0], ["Sb", "4e", 0.3814, 0.6591, 0.87], ["Sb", "4e", 0.3819, 0.5488, 0.1042], ["Sb", "4e", 0.4109, 0.0633, 0.8198], ["S", "4e", 0.0126, 0.6063, 0.5812], ["S", "4e", 0.031, 0.0038, 0.2859], ["S", "4e", 0.0452, 0.1021, 0.503], ["S", "4e", 0.077, 0.2036, 0.7243], ["S", "4e", 0.4301, 0.7309, 0.4479], ["S", "4e", 0.4492, 0.6591, 0.1826], ["S", "4e", 0.4767, 0.5437, 0.4042]]}}, "measured": ["Measured at an unlisted temperature: a = 4.024 Å, b = 19.074 Å, c = 15.737 Å and β = 91.89° (Léone et al., Solid State Sciences, 2003; COD 9012800). The relaxed volume is 3.2% smaller. In the measured cell, the relaxed fractional coordinates put every atom within 0.10 Å of its measured place."], "notes_on_the_results": {"notes": ["Relaxed Pb₄FeSb₆S₁₄: space group P2_1/c, 50 atoms in the primitive cell, 23.37 Å³ per atom, 5.87 g/cm³", "Neighbours: Pb1 has 8 S at 2.94 to 3.38 Å. Pb2 has 7 S at 2.88 to 3.27 Å. Fe has 6 S (2 at 2.29, 2 at 2.56 and 2 at 2.60 Å) [FeS₆ octahedron, uneven bonds, angles 79 to 101°]. Sb1 has 5 S at 2.47 to 3.09 Å [SbS₅ square pyramid; 1 more S at 3.57 Å]. Sb2 has 5 S (3 at 2.48 to 2.59 and 2 at 2.98 to 3.00 Å) [1 more S at 3.43 Å]. Sb3 has 6 S at 2.50 to 3.19 Å. S1 has 1 Fe at 2.29 Å, 2 Sb at 2.52 and 2.82 Å and 1 Pb at 2.96 Å. S2 has 4 Sb at 2.59 to 3.03 Å and 1 Pb at 3.07 Å. S3 has 4 Sb at 2.59 to 3.09 Å and 1 Pb at 2.94 Å. S4 has 3 Sb (1 at 2.52, 1 at 2.73 and 1 at 3.19 Å, the nearest two 98° apart) and 2 Pb at 3.09 and 3.27 Å. S5 and S6 have 1 Sb at 2.47 to 2.48 Å and 4 Pb at 2.88 to 3.38 Å. S7 has 1 Sb at 2.50 Å, 2 Fe at 2.56 and 2.60 Å and 2 Pb at 3.02 and 3.03 Å. The shortest Sb–Sb distance is 3.47 Å, Fe–Sb 3.60 Å, Pb–Fe 3.84 Å, Pb–Pb 3.97 Å and Fe–Fe 3.97 Å.", "DFT ends in this structure both from the starting structure and from a learned potential's guess.", "Formation energy: −0.411 eV per atom, from fcc Pb (space group Fm-3m), ferromagnetic bcc Fe (space group Im-3m), rhombohedral Sb (space group R-3m) and orthorhombic S₈ (space group Fddd).", "D3's coefficients for Fe aren't steady in this crystal. As its lengths go from 85% to 102%, their change moves D3's energy by 12.3 meV per atom, by the program s-dftd3. In our tests of HSE06+D3, crystals in which it moved by over 8 meV per atom typically came out 2% larger in volume than in r²SCAN+rVV10, and others 3% smaller. So this cell and its energy may be false.", "Magnetism: antiferromagnetic, with no net moment. Spins are opposed in all of the Fe–Fe pairs at 3.97 Å. The spins form alternating (100) layers, 4.0 Å apart. The moments within atomic spheres, whose radii are about 0.4 of each atom's shortest bond and so grow with it, are Fe ±2.97 μB.", "This is the lowest state found from seven collinear starts. On the structure relaxed from parallel spins, rougher runs with fewer k-points give the states these energies in meV per Fe, by the share of Fe–Fe pairs that are opposed: all at 3.97 Å and half at 12.27 Å, −83; this order (all at 3.97 Å and none at 12.27 Å), −81; all at 3.97 Å and all at 12.27 Å, −81; none at 3.97 Å and all at 12.27 Å, −2.8; parallel, 0. With each relaxed and with the full k-points, this state lies 99 meV per Fe below parallel spins. The order that is lowest in the list ends 0.4 meV per Fe above this one. The list leaves out further states, from −2.0 up.", "Band gap (PBE+D3): 0.29 eV, indirect. The least direct gap is 0.31 eV. That is in the zone of the magnetic cell, which is twice as large as the crystal's primitive cell and folds its bands. Spin–orbit coupling, which is left out, may narrow or close this gap. In our tests on 186 insulators with lead, pooled over methods from PBE and r²SCAN to hybrids and G₀W₀, it took 0.3 eV off the gap in the median, and up to 1.4."], "on_the_method": {"caveats": ["D3's coefficients for Fe aren't steady in this crystal. As its lengths go from 85% to 102%, their change moves D3's energy by 12.3 meV per atom, by the program s-dftd3. In our tests of HSE06+D3, crystals in which it moved by over 8 meV per atom typically came out 2% larger in volume than in r²SCAN+rVV10, and others 3% smaller. So this cell and its energy may be false.", "D3's coefficients change steeply with this crystal's size, which may have given it a false cell, energy, modulus or magnetic order."]}}, "run_times": {"this_calculation": ["The learned potential PET-OMat, first guess at the structure, which DFT may not use (50 atoms): 16 s on 4 vCPUs (AMD EPYC).", "PBE+D3 single point, 14 runs (spin-polarised): from 15 s (50 atoms, 12 k-points, light settings) to 70 s (50 atoms, 48 k-points) on 16 vCPUs, summing to 8.2 min.", "PBE+D3 single point (50 atoms, 10 k-points, light settings): 96 s on 4 vCPUs (Intel Xeon).", "PBE+D3 relaxation, 9 runs: from 32 s (50 atoms, 8 k-points, spin-polarised, 6 steps) to 5.6 min (100 atoms, 12 k-points, spin-polarised, 5 steps) on 16 vCPUs, summing to 27 min.", "PBE+D3 relaxation (100 atoms, 20 k-points, spin-polarised, 2 steps): 32 min on 16 vCPUs (AMD EPYC).", "PBE+D3 single point with band energies, 3 runs (100 atoms, 20 k-points, spin-polarised): from 3.8 min (bands at 35 k-points) to 12 min (bands at 86 k-points) on 16 vCPUs (AMD EPYC), summing to 22 min.", "s-dftd3, D3 dispersion energies at several volumes (50 atoms): 1 s on 4 vCPUs (AMD EPYC).", "Together these used 24 vCPU-hours."]}}